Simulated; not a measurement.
{"formula": "Hg2VO3(AsO4)", "space_group": "Cm", "property": "band gap", "method": {"name": "HSE06, without phonons or spin–orbit coupling, but for the values that name the coupling", "program": "dft", "known_error": "In our tests on 25 oxides of early transition metals to which it gave 2 to 4 eV, HSE06 missed the measured gap, mostly an edge of absorption, by 0.4 eV on average, and was usually too wide."}, "notes": ["HSE06's band edges were sought on its k-mesh, at points where the ground state's bands lie at or near their edges, and where its own levels pointed to a narrower gap. So a place that symmetry doesn't fix is usually taken from those bands, and is only rough.", "The change that spin–orbit coupling makes to the gap is from HSE06 made self-consistent with it.", "Coordinates of k are in the reciprocal axes of the conventional cell."], "values": {"band_gap_eV": 3.0, "gap_type": "indirect", "valence_top_at": "zone-boundary point k = (0, 0, 0.5)", "conduction_bottom_at": "Γ", "least_direct_gap_eV": 3.71, "least_direct_gap_at": "near k = (0.13, 0, 0.1)", "band_gap_with_spin_orbit_eV": 2.95, "least_direct_gap_with_spin_orbit_eV": 3.64}, "structure": {"cell": {"a": 7.298, "b": 9.067, "c": 4.953, "beta": 103.08}, "sites": [["Hg", "4b", 0, 0.2012, 0], ["V", "2a", 0.2863, 0, 0.5802], ["As", "2a", 0.7275, 0, 0.4105], ["O", "2a", 0.1193, 0, 0.2813], ["O", "2a", 0.5113, 0, 0.4923], ["O", "2a", 0.8905, 0, 0.71], ["O", "4b", 0.2391, 0.3453, 0.2268], ["O", "4b", 0.2671, 0.1524, 0.7686]], "relaxed_in": "r²SCAN", "starting_structure": "a calculated one from the Open Quantum Materials Database"}, "ground_state": {"method": "r²SCAN", "program": "dft", "energy_above_hull_meV_per_atom": 14, "band_gap_eV": 1.96, "band_gap_with_spin_orbit_eV": 1.91, "magnetic_order": "none"}, "run_times": {"this_property": ["HSE06 single point with band energies, 2 runs (11 atoms): 18 s (24 k-points, bands at 2 k-points) and 40 s (75 k-points, bands at 7 k-points) on 16 vCPUs (Intel Xeon).", "HSE06+SOC single point with band energies (11 atoms, 24 k-points, bands at 2 k-points): 1.8 min on 16 vCPUs (Intel Xeon).", "Together these used 43 vCPU-minutes."]}}